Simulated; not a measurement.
{"formula": "In3AsSe2S", "space_group": "Pmn2_1", "property": "relaxed structure and formation energy", "method": {"name": "r²SCAN+rVV10", "program": "dft", "known_error": "On compounds with a large volume per atom in our tests, it missed measured formation enthalpies by 0.06 eV per atom and volumes by 1.7% on average. Its competing phases and elements may have used any of our builds. Put on one zero, their energies agreed within 0.13 meV per atom in nine of ten, but about one magnetic run in fifty ended in another state."}, "notes": ["A learned potential took the relaxation's first steps, and DFT finished it. No distortion of lower symmetry was looked for, except any that an order of spins or orbitals brings, so the crystal may be unstable against one.", "The hull is built from a list of measured and predicted phases of these elements, in the same method. Most of those were relaxed by a learned potential and then loosely by DFT, which in a few left the potential's cell as it was.", "A label such as In1 counts that element's sites, in the structure's order.", "The formation energy is relative to fcc In, grey As, trigonal Se and orthorhombic S₈.", "Our list of phases has no other structure of this formula, so none was compared."], "caution": "Some of these results are doubtful; see the notes after them.", "values": {"formation_energy_eV_per_atom": -0.572, "energy_above_hull_meV_per_atom": 36, "cohesive_energy_eV_per_atom": 3.35, "band_gap_eV": 0.5, "gap_is_direct": true, "least_direct_gap_eV": 0.5, "density_g_per_cm3": 5.09, "volume_Å3_per_atom": 28.4, "magnetic_order": "none", "dimensions_of_bonding": 3, "is_polar": true, "nearest_neighbours_Å": {"In–S": 2.5, "In–Se": 2.52, "In–As": 2.59}, "neighbours": {"In1": "1 S at 2.50 Å and 3 As (2 at 2.59 and 1 at 2.61 Å) [InSAs₃ tetrahedron, angles 105 to 118°]", "In2": "4 Se (1 at 2.52, 1 at 2.62 and 2 at 2.65 Å) [InSe₄ tetrahedron, angles 102 to 111°]", "In3": "1 Se at 2.52 Å, 2 S at 2.55 Å and 1 As at 2.63 Å [InSeS₂As tetrahedron, angles 106 to 113°]", "As": "4 In (2 at 2.59, 1 at 2.61 and 1 at 2.63 Å)", "Se1": "3 In (1 at 2.62 and 2 at 2.65 Å)", "Se2": "2 In at 2.52 Å (101° apart)", "S": "3 In (1 at 2.50 and 2 at 2.55 Å)"}, "shortest_distances_of_other_pairs_Å": {"In–In": 3.88}, "lowest_mixture_of_other_formulas": [{"formula": "In2Se3", "space_group": "I4_1/amd", "share_of_atoms": 0.476, "formation_energy_eV_per_atom": -0.674, "structure_is_by_analogy": true}, {"formula": "InAs", "space_group": "F-43m", "share_of_atoms": 0.286, "formation_energy_eV_per_atom": -0.36, "structure_is_from": "the Materials Project"}, {"formula": "In2S3", "space_group": "I4_1/amd", "share_of_atoms": 0.238, "formation_energy_eV_per_atom": -0.772, "structure_is_from": "the Materials Project"}], "energy_above_that_mixture_meV_per_atom": 36}, "structure": {"cell": {"a": 4.116, "b": 16.499, "c": 5.856}, "sites": [["In", "2a", 0, 0.0679, 0], ["In", "2a", 0, 0.5658, 0.0231], ["In", "2a", 0, 0.8007, 0.0222], ["As", "2a", 0, 0.9323, 0.7688], ["Se", "2a", 0, 0.4264, 0.8072], ["Se", "2a", 0, 0.6832, 0.7476], ["S", "2a", 0, 0.1975, 0.7792]], "relaxed_in": "r²SCAN+rVV10", "before_relaxation": {"source": "a calculated one, made by putting other elements into a structure from the Materials Project or the Crystallography Open Database and relaxing it with the learned potential PET-OMat", "space_group": "Pmn2_1", "cell": {"a": 4.191, "b": 16.901, "c": 6.05}, "sites": [["In", "2a", 0, 0.0649, 0], ["In", "2a", 0, 0.5658, 0.0425], ["In", "2a", 0, 0.8036, 0.0254], ["As", "2a", 0, 0.9319, 0.7646], ["Se", "2a", 0, 0.4295, 0.8197], ["Se", "2a", 0, 0.6823, 0.7741], ["S", "2a", 0, 0.1915, 0.7752]]}}, "notes_on_the_results": {"notes": ["With a gap as narrow as this crystal's, r²SCAN+rVV10 can put the wrong valley lowest, as it does in Ge.", "Through its 3 As and 1 S, In1 shares corners with 11 In (In–S/As–In 105 to 114°). Through its 4 Se, In2 shares corners with 7 In (In–Se–In 101 to 105°). Through its 1 As, 1 Se and 2 S, In3 shares corners with 8 In (In–Se/S/As–In 101 to 114°).", "No moments survive from a start with parallel spins.", "The band gap is direct, at Γ. The valence bands are as high at the zone-boundary point k = (0, 0.5, 0), to within 0.01 eV. Here k is in the reciprocal axes of the conventional cell.", "In r²SCAN+rVV10, a gap as narrow as this crystal's is often half the real one, or less."]}, "run_times": {"relaxation_and_ground_state": ["The learned potential PET-MAD, first guess at the structure, which DFT may not use (14 atoms): 13 s on 4 vCPUs (AMD EPYC).", "r²SCAN+rVV10 single point, 2 runs (14 atoms): 33 s (24 k-points, spin-polarised) and 45 s (112 k-points) on 4 vCPUs (AMD EPYC).", "r²SCAN+rVV10 relaxation (14 atoms, 48 k-points, 7 steps): 29 s on 16 vCPUs (AMD EPYC).", "r²SCAN+rVV10 single point with band energies (14 atoms, 72 k-points, bands at 82 k-points): 25 s on 16 vCPUs (AMD EPYC).", "r²SCAN+rVV10 single point with band energies (14 atoms, 72 k-points, bands at 8 k-points): 30 s on 4 vCPUs (AMD EPYC).", "Together these used 22 vCPU-minutes."]}}